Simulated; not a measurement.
{"formula": "Mg5Zr", "space_group": "P-1", "property": "orbital make-up of the electronic states", "method": {"name": "r²SCAN, with Löwdin's projections of the states", "program": "our DFT code", "known_error": "In our tests on 61 crystals, our DFT code and VASP agreed within 0.05 eV on a centre and 1 point on a share nine times in ten, but another choice of orbitals often changes a share by 10 to 60% of itself, and typically moves a centre by 0.1 eV, or by 0.3 for an early metal's d and 0.7 for a metal's p."}, "notes": ["Our DFT code projects the states on free atoms' orbitals, made orthogonal by Löwdin's method, and our own script averages over energy, so counts and shares are approximate.", "A shell's centre is the mean energy of the middle 80% of its filled states, over all its element's atoms, and its marks are the means around their 10% and 90% points. Its count includes its share of the bonds, so a formally empty shell has one too.", "Energies are from the Fermi level, and states are counted down to −17 eV. A shell may have gaps between its marks, so its centre is a mean and needn't be a level. Weight in a distant band can pull a mark far out, and the centre too.", "Densities of states are of both spins, and are converged to about 5%, except beside narrow peaks and in dips. Those at the Fermi level are averaged over about 0.1 eV, so beside a steep edge they take in its tail."], "caution": "Some of these results are doubtful; see the notes after them.", "values": {"filled_shells": {"Zr 4d": {"electrons_per_atom": 3.7, "centre_eV": -1.18, "lower_mark_eV": -2.8, "upper_mark_eV": -0.2}}, "states_at_the_fermi_level_per_eV_per_atom": 0.6, "mean_states_per_eV_per_atom_in_ranges_from_the_fermi_level": {"−1.5 to 0 eV": 0.6, "−0.3 to 0 eV": 0.58, "0 to 0.3 eV": 0.55, "0 to 1.5 eV": 0.51}, "shares_at_the_fermi_level_percent": {"Zr 4d": 49, "the rest": 51}, "states_at_the_fermi_level_per_eV_per_atom_of_its_element": {"Zr 4d": 1.75}}, "structure": {"cell": {"a": 2.988, "b": 6.13, "c": 7.698, "alpha": 77.6, "beta": 81.03, "gamma": 78.03}, "sites": [["Mg", "1a", 0, 0, 0], ["Mg", "2i", 0.0947, 0.1711, 0.3298], ["Mg", "2i", 0.2982, 0.3255, 0.6681], ["Zr", "1e", 0.5, 0.5, 0]], "relaxed_in": "r²SCAN", "starting_structure": "a calculated one from the Alexandria database"}, "ground_state": {"method": "r²SCAN", "program": "our DFT code", "energy_above_hull_meV_per_atom": 43, "magnetic_order": "none"}, "notes_on_the_results": {"notes": ["Within 1.5 eV of the Fermi level the density of states, per eV and atom and averaged over about 0.1 eV, is highest (0.79) at −0.70 eV. Within 1.5 eV of the Fermi level it is lowest (0.43) at +1.25 eV.", "The rest of the states lies in shells that aren't named, such as most elements' outer s, or in no orbital, as between the atoms. At the Fermi level it is so large that the named shells are a poor description. Most metals' empty p shells aren't projected on, so their neighbours' counts and shares take in part of that weight.", "The remaining notes are on the crystal's structure and ground state.", "Another structure of this formula, one from Alexandria in space group P4/mmm, lies 25 meV per atom below the crystal."]}, "run_times": {"this_property": ["Our DFT code, r²SCAN single point with density of states (6 atoms, 360 k-points, 2,277-point k-mesh for the density of states): 19 s on 16 vCPUs (AMD EPYC)."]}}